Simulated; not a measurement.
{"formula": "Ca2SnO4", "space_group": "Pbam", "property": "point defect", "of": {"defect": "Sn on Ca's site"}, "method": {"name": "r²SCAN supercell at one k-point, searched from several starting structures in PBEsol, corrected for its size, and set against HSE06's band edges, with the energies of the states that are stable or nearly so from a larger supercell of 224 atoms", "program": "VASP 6.6.1, with our DFT code for the band edges and the permittivity, and pydefect 0.10.1 for the correction", "known_error": "This sort of defect wasn't checked systematically, but donors' levels deeper than 0.1 eV were 0.4 eV from measured ones on average, and anion vacancies' 0.6 eV; formation energies were 0.5 eV off for Schottky and Frenkel pairs, nearly all in halides, and a like calculation of neutral oxygen vacancies was 0.8 eV off; those tests had no larger supercell."}, "notes": ["Charges from +2 to 0 were calculated, in a supercell of 84 atoms whose images lie 11.3 Å apart. There, at one mean-value k-point, away from Γ, VASP relaxed 15 defect structures with PBEsol, and then, with r²SCAN, the best at each charge that the defect held. A relaxation stops, often at its first step in the second functional, once it is predicted to gain under 4 meV more in the first or 8 meV in the second, and that gain is counted. One that runs out of steps may have up to 50 meV left. The size correction (after Kumagai and Oba) uses a static permittivity of 10.6 to 12.8 by axis.", "Places off the site weren't searched at a charge of +2, and so small an ion may lie lower at one. Only the nearest neighbours are listed, so longer bonds may be left out. HSE06 often makes so wide a gap too narrow, by a few tenths of an eV or, in the widest, by over 2 eV, so levels may lie further from one edge or both than is given, and one just inside the true gap may be missed. The edges' error also passes into the formation energies of charged states, and of those with a shallow or localised carrier.", "The remaining notes are on the crystal's structure and ground state.", "The gap in r²SCAN is typically 20 to 30% too narrow, by our tests."], "caution": "Some of these results are doubtful; see the notes after them.", "values": {"host_band_gap_eV": 4.5, "stable_charges": [2, 0], "further_charges_may_be_stable": true, "transition_levels": [{"charges": "+2/0", "above_valence_band_eV": 3.23, "below_conduction_band_eV": 1.26}], "formation_energy_with_fermi_level_at_valence_band_top_eV": {"+2": -4.87, "+1": -1.47, "0": 1.6}, "formation_energy_with_fermi_level_in_mid_gap_eV": -0.37, "growth_for_these_energies": {"favours_the_defect": "most", "chemical_potentials_from_elements_at_0_K_eV": {"Sn": 0.0, "Ca": -3.68}, "in_equilibrium_with": ["elemental Sn", "solid CaSnO₃ from the Materials Project"]}, "opposite_growth": {"chemical_potentials_from_elements_at_0_K_eV": {"Sn": -4.05, "Ca": -5.34}, "in_equilibrium_with": ["O₂ gas at 1000 K and 1 bar", "solid CaO from the Materials Project"], "adds_to_formation_energy_eV": 2.39}, "capture_of_a_carrier": {"charge_before": 0, "captures": "hole", "zero_phonon_line_eV": 3.07, "relaxation_energy_eV": 1.02, "mean_phonon_energy_meV": 54, "huang_rhys_factor": 18.8, "classical_barrier_to_nonradiative_capture_eV": 1.02, "emission_peak_if_radiative_eV": 2.04, "emission_width_at_300_K_eV": 0.63}}, "structure": {"cell": {"a": 5.743, "b": 9.717, "c": 3.266}, "sites": [["Ca", "4g", 0.0702, 0.3184, 0], ["Sn", "2b", 0, 0, 0.5], ["O", "4g", 0.2274, 0.0483, 0], ["O", "4h", 0.1357, 0.8073, 0.5]], "relaxed_in": "r²SCAN", "starting_structure": "a measured one from the Crystallography Open Database"}, "ground_state": {"method": "r²SCAN", "program": "our DFT code", "energy_above_hull_meV_per_atom": 0, "magnetic_order": "none"}, "notes_on_the_results": {"notes": ["Aligned by the mean electrostatic potential, HSE06's valence-band top lies 0.72 eV below r²SCAN's, and its conduction-band bottom 0.25 eV above r²SCAN's, whose gap is 3.52 eV with the supercell's settings. These values leave out spin–orbit coupling, which hardly changes the ground state's gap. Unless it is said below, a deep level stays put while those edges move, so its depth changes by that edge's shift.", "With r²SCAN, VASP also relaxed the states that are stable or nearly so in a larger supercell, of 224 atoms whose images lie 15.0 Å apart, and corrected them likewise. That changed their energies by +0.04 eV at +2, 0.00 eV at +1 and −0.01 eV at 0. The results include those changes, while the structures, the relaxation that follows a capture and any other state's energy are the first cell's. Counting from the valence-band top, the first cell alone gave (+2/0) at 3.26 eV.", "The level (+2/0) takes more than one electron at once (negative U), and there the charge +1 lies 0.17 eV higher.", "At a charge of +2, it has 7 O at 2.13 to 2.76 Å, where Ca had 7 O at 2.35 to 2.78 Å. At a charge of 0, it has 7 O at 2.34 to 2.79 Å, where Ca had 7 O at 2.35 to 2.78 Å.", "At a charge of 0 the defect can capture a hole from the valence-band top, which frees 3.07 eV. The atoms then move, by 2.1 amu^½ Å in mass-weighted distance, and give 1.02 eV to phonons, so the emission peaks at 2.04 eV. Of that relaxation, 0.36 eV is the correction for the cell's size, mostly for the ions' polarisation beyond it. The motion and its forces are only those within the cell. By the forces that set off that motion, the phonons' mean energy is 54 meV, and so the Huang–Rhys factor is 19. That makes the band 0.56 eV wide at half its height in the cold, and 0.63 eV at 300 K. The two states' parabolas cross 1.0 eV up, which is the classical barrier to capture without light. Any error in HSE06's gap passes into these energies. This capture is at the level (+1/0), 3.07 eV above the valence-band top and 1.43 eV below the conduction-band bottom. That isn't among the levels above, since the state at a charge of +1 misses being stable by 0.17 eV where it comes nearest. In that state, with one unpaired electron and 36% of the atoms' spin on one Sn, it has 7 O at 2.25 to 2.79 Å, where Ca had 7 O at 2.35 to 2.78 Å. Stiff modes rule the phonons' mean energy, so the Huang–Rhys factor is a lower bound. The hole is taken from its band's edge, though by this method it first traps itself in this crystal, by 0.57 eV, which would lower the zero-phonon line by as much. In our tests in GaN, this method's emission peaks were 0.15 to 0.9 eV too low.", "No run was made at a negative charge, since the search stops where PBEsol shows no level of the defect's own for more electrons, so such a state isn't ruled out.", "O₂ is taken as no richer than at 1000 K and 1 bar, and all else is at 0 K. With the Fermi level less than 2.43 eV above the valence-band top its energy is below zero, so it would form until it had pushed the Fermi level back."]}, "run_times": {"this_property": ["Our DFT code, r²SCAN single point (14 atoms, 60 k-points): 6 s on 4 vCPUs (Intel Xeon 6975P-C).", "Our DFT code, HSE06 single point with band energies (14 atoms, 30 k-points, bands at 7 k-points): 50 s on 16 vCPUs (AMD EPYC).", "Our DFT code, r²SCAN single point with band energies (14 atoms, 135 k-points, bands at 4 k-points): 12 s on 4 vCPUs (AMD EPYC).", "Our DFT code, r²SCAN DFPT Γ-point phonons, permittivity and Born charges with their ground state (14 atoms, 60 k-points, further k-points of its own for the field's response): 73 s on 4 vCPUs (Intel Xeon).", "pydefect, finite-size charge corrections, 10 runs: 2 to 3 s each on 4 vCPUs (Intel Xeon), summing to 23 s.", "Its runs, timed or not, include those on the perfect crystal, and any on an element, but not those behind its hull of competing phases."]}}